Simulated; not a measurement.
{"formula": "K7NaZn2O6", "space_group": "P-1", "property": "relaxed structure and formation energy", "method": {"name": "r²SCAN", "program": "dft", "known_error": "On oxides and halides in our tests, it missed measured formation enthalpies by 0.07 eV per atom and volumes by 1% on average. Its competing phases and elements may have used any of our builds. Put on one zero, their energies agreed within 0.13 meV per atom in nine of ten, but about one magnetic run in fifty ended in another state."}, "notes": ["A learned potential took the relaxation's first steps, and DFT finished it. No distortion of lower symmetry was looked for, except any that an order of spins or orbitals brings, so the crystal may be unstable against one.", "The hull is built from a list of measured and predicted phases of these elements, in the same method. Most of those were relaxed by a learned potential and then loosely by DFT, which in a few left the potential's cell as it was.", "A label such as K1 counts that element's sites, in the structure's order.", "The formation energy is relative to bcc K, bcc Na, hcp Zn and O₂ molecules.", "Our list of phases has no other structure of this formula, so none was compared.", "The gap of an oxide of Zn, Cd, In or tetravalent Sn in r²SCAN is often half the real one."], "structure": {"cell": {"a": 6.78, "b": 8.967, "c": 10.886, "alpha": 106.58, "beta": 90.64, "gamma": 109.18}, "sites": [["K", "2i", 0.0016, 0.3665, 0.313], ["K", "2i", 0.0025, 0.007, 0.3039], ["K", "2i", 0.0591, 0.8435, 0.0186], ["K", "2i", 0.2791, 0.5619, 0.0902], ["K", "2i", 0.4516, 0.1656, 0.5953], ["K", "2i", 0.4828, 0.6427, 0.63], ["K", "2i", 0.4978, -0.0002, 0.8054], ["Na", "2i", 0.199, 0.3924, 0.7845], ["Zn", "2i", 0.0814, 0.7574, 0.4394], ["Zn", "2i", 0.4182, 0.2492, 0.058], ["O", "2i", 0.164, 0.7584, 0.2728], ["O", "2i", 0.2106, 0.3326, 0.5504], ["O", "2i", 0.2175, 0.178, 0.1665], ["O", "2i", 0.2796, 0.8422, 0.5863], ["O", "2i", 0.2919, 0.6796, 0.8844], ["O", "2i", 0.3228, 0.2466, 0.8916]], "relaxed_in": "r²SCAN", "before_relaxation": {"source": "a guess, made by putting other elements into another crystal's structure, and relaxing or resizing it with learned potentials", "space_group": "P-1", "cell": {"a": 6.765, "b": 8.988, "c": 10.927, "alpha": 106.76, "beta": 90.79, "gamma": 108.68}, "sites": [["K", "2i", 0.0044, 0.3673, 0.3148], ["K", "2i", 0.0055, 0.0045, 0.3041], ["K", "2i", 0.063, 0.8448, 0.0151], ["K", "2i", 0.286, 0.5624, 0.0885], ["K", "2i", 0.4465, 0.1639, 0.591], ["K", "2i", 0.4782, 0.6412, 0.6307], ["K", "2i", 0.4949, 0.0026, 0.8056], ["Na", "2i", 0.1935, 0.3927, 0.7853], ["Zn", "2i", 0.0838, 0.7561, 0.4394], ["Zn", "2i", 0.4153, 0.2481, 0.0609], ["O", "2i", 0.1696, 0.7557, 0.2743], ["O", "2i", 0.2079, 0.3345, 0.5521], ["O", "2i", 0.217, 0.1755, 0.1685], ["O", "2i", 0.2793, 0.8424, 0.5872], ["O", "2i", 0.2944, 0.6785, 0.8832], ["O", "2i", 0.3166, 0.2483, 0.8962]]}}, "values": {"formation_energy_eV_per_atom": -1.409, "energy_above_hull_meV_per_atom": 0, "cohesive_energy_eV_per_atom": 3.1, "band_gap_eV": 2.26, "gap_is_direct": true, "least_direct_gap_eV": 2.26, "density_g_per_cm3": 2.92, "volume_Å3_per_atom": 18.6, "magnetic_order": "none", "dimensions_of_bonding": 3, "is_polar": false, "nearest_neighbours_Å": {"Zn–O": 1.88, "Na–O": 2.31, "K–O": 2.55}, "neighbours": {"K1": "4 O at 2.69 to 3.07 Å [KO₄, all to one side, with angles of 69 to 162°; 2 more O at 3.45 to 3.48 Å]", "K2": "5 O at 2.57 to 3.23 Å, 2 K at 3.12 and 3.20 Å, 2 Zn at 3.17 and 3.18 Å and 1 Na at 3.23 Å [1 more O at 3.71 Å]", "K3": "5 O (4 at 2.66 to 2.80 and 1 at 3.20 Å), 1 Zn at 3.10 Å and 3 K (1 at 3.12, 1 at 3.20 and 1 at 3.29 Å)", "K4": "4 O (3 at 2.57 to 2.73 and 1 at 3.14 Å) and 1 Zn at 3.01 Å [KO₄, with angles of 76 to 164°; 1 more O at 3.66 Å]", "K5": "5 O (4 at 2.68 to 2.74 and 1 at 3.29 Å), 1 Zn at 3.06 Å and 1 K at 3.13 Å", "K6": "5 O at 2.67 to 3.05 Å", "K7": "5 O at 2.55 to 3.12 Å and 3 K (1 at 3.13, 1 at 3.19 and 1 at 3.20 Å) [1 more O at 3.65 Å]", "Na": "4 O at 2.31 to 2.46 Å [NaO₄, with angles of 84 to 119°]", "Zn1 and Zn2": "3 O at 1.88 to 1.91 Å [ZnO₃ trigonal plane]", "O1, O2 and O5": "1 Zn at 1.89 to 1.91 Å, 1 Na at 2.35 to 2.46 Å and 5 K at 2.57 to 3.23 Å", "O3 and O4": "1 Zn at 1.88 Å and 6 K at 2.55 to 2.94 Å", "O6": "1 Zn at 1.91 Å, 1 Na at 2.31 Å and 6 K at 2.65 to 3.29 Å"}, "shortest_distances_of_other_pairs_Å": {"Na–Zn": 2.78, "K–Na": 3.2}, "lowest_mixture_of_other_formulas": [{"formula": "K4ZnO3", "space_group": "P-1", "share_of_atoms": 0.857, "formation_energy_eV_per_atom": -1.388, "structure_is_from": "the Materials Project"}, {"formula": "Na6ZnO4", "space_group": "P6_3mc", "share_of_atoms": 0.098, "formation_energy_eV_per_atom": -1.461, "structure_is_from": "the Materials Project"}, {"formula": "KNaZnO2", "space_group": "C2/c", "share_of_atoms": 0.045, "formation_energy_eV_per_atom": -1.525, "structure_is_from": "the Materials Project"}], "energy_above_that_mixture_meV_per_atom": -7}, "notes_on_the_results": {"notes": ["Through its 4 O, Na shares an edge with 1 Zn, and corners with 2 Zn. Through its 3 O, Zn1 shares an edge with 1 Na. Through its 3 O, Zn2 shares corners with 2 Na. That count leaves out K.", "The relaxed crystal is itself among the listed phases, one built by analogy with a form of Rb₇NaZn₂O₆.", "No moments survive from a start with parallel spins.", "The band gap is direct, at Γ."]}, "run_times": {"relaxation_and_ground_state": ["The learned potential PET-MAD, first guess at the structure, which DFT may not use (32 atoms): 15 s on 4 vCPUs (AMD EPYC).", "r²SCAN single point, 2 runs (32 atoms): 12 s (24 k-points, spin-polarised) and 33 s (72 k-points) on 16 vCPUs.", "r²SCAN relaxation (32 atoms, 24 k-points, 5 steps): 31 s on 16 vCPUs (Intel Xeon).", "r²SCAN single point with band energies, 2 runs (32 atoms, 24 k-points): 13 s (bands at 7 k-points) and 36 s (bands at 93 k-points) on 16 vCPUs (Intel Xeon).", "Together these used 34 vCPU-minutes."]}}